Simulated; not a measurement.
{"formula": "Ti2CdC", "space_group": "P6_3/mmc", "property": "electric field gradients and quadrupole couplings", "method": {"name": "r²SCAN", "program": "dft", "known_error": "In our tests on 74 crystals, 83 quadrupole couplings of various elements lay typically 10% from the measured ones, and within 25% four times in five, though small ones can be far off."}, "notes": ["The gradients are for atoms at rest. Vzz is the tensor's principal value of largest size. A coupling is the size of eQVzz/h, for the isotope's tabulated quadrupole moment Q (Stone, IAEA, INDC(NDS)-0833, 2021).", "The remaining notes are on the crystal's structure and ground state.", "A real form can lie above another if it is made at high pressure or temperature. DFT can also misrank two forms, as r²SCAN puts rutile above anatase, and hcp Co above bcc."], "caution": "Some of these results are doubtful; see the notes after them.", "structure": {"cell": {"a": 3.087, "c": 14.459}, "sites": [["Ti", "4f", "1/3", "2/3", 0.578], ["Cd", "2c", "1/3", "2/3", 0.25], ["C", "2a", 0, 0, 0]], "relaxed_in": "r²SCAN", "starting_structure": "a calculated one from the Materials Project"}, "values": {"sites": {"Ti": {"Vzz_1e21_V_per_m2": 3.22, "asymmetry": 0.0, "Vzz_axis": "along c", "isotope": "49Ti", "quadrupole_coupling_size_MHz": 19.2, "highest_NQR_line_MHz": 4.12}, "Cd": {"Vzz_1e21_V_per_m2": -18.9, "asymmetry": 0.0}, "C": {"Vzz_1e21_V_per_m2": 0.18, "asymmetry": 0.0}}}, "ground_state": {"method": "r²SCAN", "program": "dft", "energy_above_hull_meV_per_atom": 14, "magnetic_order": "none"}, "notes_on_the_results": {"notes": ["At Cd and C, a coarser mesh of k-points may change the gradient by up to a quarter, or by 0.04 × 10²¹ V/m² where it is small.", "The remaining notes are on the crystal's structure and ground state.", "The crystal lies 14 meV per atom above another structure of this formula, one from Alexandria in space group R-3m."]}, "run_times": {"this_property": ["r²SCAN single point with electric field gradients (8 atoms, 4,056 k-points): 7 s on 16 vCPUs (AMD EPYC).", "r²SCAN single point with electric field gradients (8 atoms, 2,205 k-points): 12 s on 4 vCPUs (AMD EPYC).", "Together these used 2.7 vCPU-minutes."]}}